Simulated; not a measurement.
{"formula": "TaCu2Zn3", "space_group": "P4/mmm", "property": "electric field gradients and quadrupole couplings", "method": {"name": "r²SCAN", "program": "dft", "known_error": "In our tests on 74 crystals, 83 quadrupole couplings of various elements lay typically 10% from the measured ones, and within 25% four times in five, though small ones can be far off."}, "notes": ["The gradients are for atoms at rest. Vzz is the tensor's principal value of largest size. A coupling is the size of eQVzz/h, for the isotope's tabulated quadrupole moment Q (Stone, IAEA, INDC(NDS)-0833, 2021). A site's number counts its element's sites in the structure's order.", "Spin–orbit coupling is left out, which can move the gradients at and beside Ta. In our tests it moved some heavy elements' by next to nothing, and Bi's in Bi₂Se₃ by over half."], "caution": "Some of these results are doubtful; see the notes after them.", "values": {"sites": {"Ta": {"Vzz_1e21_V_per_m2": 19.7, "asymmetry": 0.0, "isotope": "181Ta", "quadrupole_coupling_size_MHz": 1508, "highest_NQR_line_MHz": 323}, "Cu": {"Vzz_1e21_V_per_m2": 0.73, "asymmetry": 0.0, "Vzz_axis": "along c", "isotope": "63Cu", "quadrupole_coupling_size_MHz": 3.87, "highest_NQR_line_MHz": 1.93}, "Zn1": {"Vzz_1e21_V_per_m2": -0.51, "asymmetry": 0.0, "isotope": "67Zn", "quadrupole_coupling_size_MHz": 1.5, "highest_NQR_line_MHz": 0.451}, "Zn2": {"Vzz_1e21_V_per_m2": -1.5, "asymmetry": 0.0, "isotope": "67Zn", "quadrupole_coupling_size_MHz": 4.42, "highest_NQR_line_MHz": 1.33}}}, "structure": {"cell": {"a": 2.857, "c": 9.936}, "sites": [["Ta", "1a", 0, 0, 0], ["Cu", "2g", 0, 0, 0.3466], ["Zn", "1d", 0.5, 0.5, 0.5], ["Zn", "2h", 0.5, 0.5, 0.1954]], "relaxed_in": "r²SCAN", "starting_structure": "a calculated one from the Alexandria database"}, "ground_state": {"method": "r²SCAN", "program": "dft", "energy_above_hull_meV_per_atom": 39, "magnetic_order": "none"}, "notes_on_the_results": {"notes": ["By Löwdin's projections, Cu's d orbitals hold 9.82 electrons, and dxy + dx²−y² − (dxz + dyz)/2 − dz² is 0.00, with z along the axis of Vzz. These counts move charge from anions to cations, so they compare only between sites with like neighbours, and to about 0.03 electron. A positive imbalance makes Vzz more positive, but uneven p orbitals, which aren't counted, often outweigh it.", "At Ta, Zn1 and Zn2, a coarser mesh of k-points may change the gradient by up to a quarter, or by 0.04 × 10²¹ V/m² where it is small."]}, "run_times": {"this_property": ["r²SCAN single point with electric field gradients (6 atoms, 4,800 k-points): 13 s on 16 vCPUs (AMD EPYC).", "r²SCAN single point with electric field gradients (6 atoms, 2,312 k-points): 25 s on 4 vCPUs (AMD EPYC).", "r²SCAN single point (6 atoms, 1,152 k-points): 21 s on 4 vCPUs (AMD EPYC).", "Together these used 6.5 vCPU-minutes."]}}